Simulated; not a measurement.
{"formula": "Sc2NiPdC", "space_group": "P4/mmm", "property": "relaxed structure and formation energy", "method": {"name": "r²SCAN", "program": "dft", "known_error": "On alloys and other crystals with few anions or none in our tests, it missed measured formation enthalpies by 0.05 eV per atom and volumes by 1.5% on average. Its competing phases and elements may have used any of our builds. Put on one zero, their energies agreed within 0.13 meV per atom in nine of ten, but about one magnetic run in fifty ended in another state."}, "notes": ["A learned potential took the relaxation's first steps, and DFT finished it. No distortion of lower symmetry was looked for, except any that an order of spins or orbitals brings, so the crystal may be unstable against one.", "The hull is built from a list of measured and predicted phases of these elements, in the same method. Most of those were relaxed by a learned potential and then loosely by DFT, which in a few left the potential's cell as it was.", "In our tests the cohesive energies of 22 transition metals missed by 0.4 eV per atom on average, and a compound carries its elements' errors in proportion.", "The states at the Fermi level are averaged over about 0.1 eV.", "Our list of phases has no other structure of this formula, so none was compared."], "structure": {"cell": {"a": 4.561, "c": 3.596}, "sites": [["Sc", "2e", 0, 0.5, 0.5], ["Ni", "1a", 0, 0, 0], ["Pd", "1c", 0.5, 0.5, 0], ["C", "1b", 0, 0, 0.5]], "relaxed_in": "r²SCAN", "before_relaxation": {"source": "a calculated one from the Alexandria database", "space_group": "P4/mmm", "cell": {"a": 4.57, "c": 3.64}, "sites": [["Sc", "2e", 0, 0.5, 0.5], ["Ni", "1a", 0, 0, 0], ["Pd", "1c", 0.5, 0.5, 0], ["C", "1b", 0, 0, 0.5]]}}, "values": {"formation_energy_eV_per_atom": -0.623, "energy_above_hull_meV_per_atom": 48, "cohesive_energy_eV_per_atom": 5.51, "band_gap_eV": 0.0, "states_at_fermi_level_per_eV_per_atom": 0.43, "unenhanced_sommerfeld_coefficient_mJ_per_K2_per_mol_of_atoms": 1.01, "density_g_per_cm3": 5.93, "volume_Å3_per_atom": 14.96, "magnetic_order": "none", "dimensions_of_bonding": 3, "is_polar": false, "nearest_neighbours_Å": {"Ni–C": 1.8, "Sc–C": 2.28, "Sc–Pd": 2.9}, "neighbours": {"Sc": "2 C at 2.28 Å (180° apart), 4 Ni at 2.90 Å, 4 Pd at 2.90 Å and 6 Sc (4 at 3.23 and 2 at 3.60 Å)", "Ni": "2 C at 1.80 Å (180° apart), 8 Sc at 2.90 Å and 4 Pd at 3.23 Å", "Pd": "8 Sc at 2.90 Å and 4 Ni at 3.23 Å", "C": "2 Ni at 1.80 Å (180° apart) and 4 Sc at 2.28 Å [CNi₂Sc₄ octahedron]"}, "shortest_distances_of_other_pairs_Å": {"Ni–Ni": 3.6, "Pd–Pd": 3.6}, "lowest_mixture_of_other_formulas": [{"formula": "Sc4Ni2C5", "space_group": "Pmm2", "share_of_atoms": 0.44, "formation_energy_eV_per_atom": -0.539, "structure_is_by_analogy": true}, {"formula": "ScPd", "space_group": "Pm-3m", "share_of_atoms": 0.24, "formation_energy_eV_per_atom": -0.908, "structure_is_from": "the Materials Project"}, {"formula": "ScNi2", "space_group": "Fd-3m", "share_of_atoms": 0.18, "formation_energy_eV_per_atom": -0.488, "structure_is_from": "the Materials Project"}, {"formula": "Sc3Pd4", "space_group": "R-3", "share_of_atoms": 0.14, "formation_energy_eV_per_atom": -0.918, "structure_is_by_analogy": true}], "energy_above_that_mixture_meV_per_atom": 48}, "notes_on_the_results": {"notes": ["The formation energy is relative to hcp Sc (ferromagnetic in r²SCAN, unlike the real metal; the moments lower that metal by about 40 meV per Sc atom), ferromagnetic fcc Ni, fcc Pd (ferromagnetic in r²SCAN, unlike the real metal; the moments lower that metal by about 10 meV per Pd atom) and graphite.", "No lower state came from starting with parallel or opposed spins."]}, "run_times": {"relaxation_and_ground_state": ["The learned potential PET-OMat, first guess at the structure, which DFT may not use (5 atoms): 13 s on 4 vCPUs (AMD EPYC).", "r²SCAN single point, 11 runs: from 6 s (5 atoms, 432 k-points, light settings) to 28 s (10 atoms, 216 k-points, spin-polarised, light settings) on 4 vCPUs, summing to 2.6 min.", "r²SCAN relaxation, 2 runs (5 atoms, 4 steps): 14 s (448 k-points) and 17 s (1,134 k-points) on 4 vCPUs (AMD EPYC).", "r²SCAN single point with band energies (5 atoms, 588 k-points, bands at 265 k-points): 19 s on 4 vCPUs (Intel Xeon).", "Together these used 15 vCPU-minutes."]}}